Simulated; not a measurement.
{"formula": "V4Cr3", "space_group": "Cm", "property": "magnetic ground state among collinear orders", "method": {"name": "r²SCAN", "program": "dft", "known_error": "On metals of V to Ni other than oxides and halides in our tests, it told rightly whether a magnet has a net moment or is an antiferromagnet in 82 of 96, made strong magnets' net moments 14% too large on average, and gave moments to 13 of 22 that have no magnetic order. Its competing phases and elements may have used any of our builds. Put on one zero, their energies agreed within 0.13 meV per atom in nine of ten, but about one magnetic run in fifty ended in another state."}, "notes": ["The moments are spins alone, and a site's is that within a sphere whose radius is about 0.4 of its atom's shortest bond.", "A label such as V1 counts that element's sites, in the structure's order.", "r²SCAN puts the magnetic metals Cr, Fe and Co too low in energy beside many of their compounds, so one that has been made can seem unstable, most of all where that element is among its competing phases.", "Plain r²SCAN's moments in the antiferromagnetic metals that we tested were about right where the measured ones are large, but 1 to 2 μB too high where those are about 2 μB or less. Plain r²SCAN also gives moments, small or large, to many metals that have no magnetic order."], "caution": "Some of these results are doubtful; see the notes after them.", "values": {"magnetic_order": "antiferromagnetic", "kind_of_order_is_decided_in_this_method": true, "net_moment_μB_per_formula_unit": 0.0, "site_moments_μB": {"V1": [0.5, -0.5], "V2": [0.83, -0.83], "V3": [0.7, -0.7], "V4": [0.39, -0.39], "Cr1": [1.29, -1.29], "Cr2": [1.44, -1.44], "Cr3": [1.64, -1.64]}, "list_of_orders": [{"order": "the ground state's order (spins opposed in all of the Cr2–Cr3 pairs at 2.46 Å and all of the Cr3–V3 pairs at 2.50 Å)", "energy_meV_per_magnetic_atom": -8.2}, {"order": "spins opposed in all of the Cr2–Cr3 pairs at 2.46 Å (0.2 to 0.5 μB on only 2/3 of the V and 0.9 μB on Cr)", "energy_meV_per_magnetic_atom": -5.6}, {"order": "no moments", "energy_meV_per_magnetic_atom": 0}]}, "structure": {"cell": {"a": 9.279, "b": 2.93, "c": 6.598, "beta": 98.26}, "sites": [["V", "2a", 0, 0, 0], ["V", "2a", 0.1389, 0, 0.4288], ["V", "2a", 0.28, 0, 0.848], ["V", "2a", 0.7199, 0, 0.1436], ["Cr", "2a", 0.4273, 0, 0.2858], ["Cr", "2a", 0.5672, 0, 0.7114], ["Cr", "2a", 0.8582, 0, 0.5683]], "relaxed_in": "r²SCAN", "starting_structure": "a calculated one from the Alexandria database"}, "ground_state": {"method": "r²SCAN", "program": "dft", "energy_above_hull_meV_per_atom": 42}, "notes_on_the_results": {"notes": ["By their coarse meshes of k-points, the list's energies can be several meV off.", "Spins are opposed in all of the Cr2–Cr3 pairs at 2.50 Å and in all of the Cr2–V3 pairs at 2.52 Å. The spins form alternating (010) layers, 1.5 Å apart.", "This is the lowest state found from 26 collinear starts. The list's distances and energies, per magnetic atom, are from rougher runs with fewer k-points, on the structure relaxed from parallel spins. With the two compared states relaxed and with the full k-points, this state lies 15.4 meV per magnetic atom below the state without moments. The atoms that count as magnetic here are half of the V and all of the Cr."]}}